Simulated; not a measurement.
{"formula": "C12H18MoS6", "space_group": "P-1", "property": "refractive index and optical absorption", "method": {"name": "r²SCAN+rVV10 by independent particles, moved to HSE06's gap, without excitons, local fields, phonons or spin–orbit coupling", "program": "dft", "known_error": "In our tests on three crystals of molecules or rare-gas atoms the refractive index was 6 to 9% too high, partly because their relaxed cells are denser than the measured ones."}, "notes": ["The onsets rest on HSE06's gap, which is too narrow in such crystals, and leave out excitons, which lower a real edge and so take back much of that error, or reverse it. In our two tests, that gap lay 0.3 and 0.4 eV above the measured edge of absorption."], "caution": "The crystal's structure or ground state is in some doubt; see the notes after the results.", "structure": {"cell": {"a": 6.993, "b": 8.846, "c": 14.493, "alpha": 82.43, "beta": 83.09, "gamma": 71.64}, "sites": [["Mo", "2i", 0.2321, 0.0361, 0.2527], ["C", "2i", 0.0374, 0.7913, 0.5625], ["C", "2i", 0.124, 0.5331, 0.2472], ["C", "2i", 0.1565, 0.1944, 0.4557], ["C", "2i", 0.1427, 0.3233, 0.9533], ["C", "2i", 0.1974, 0.258, 0.5396], ["C", "2i", 0.2121, 0.6669, 0.2475], ["C", "2i", 0.2179, 0.714, 0.4994], ["C", "2i", 0.2181, 0.248, 0.046], ["C", "2i", 0.4091, 0.6394, 0.2667], ["C", "2i", 0.4277, 0.7476, 1.0086], ["C", "2i", 0.4171, 0.2155, 0.0637], ["C", "2i", 0.451, 0.5258, 0.7132], ["H", "2i", -0.022, 0.362, 0.9568], ["H", "2i", 0.0355, 0.4215, 0.7654], ["H", "2i", 0.1389, 0.4578, 0.3139], ["H", "2i", 0.0983, 0.3801, 0.5467], ["H", "2i", 0.1681, 0.1845, 0.6035], ["H", "2i", 0.1951, 0.4268, 0.9278], ["H", "2i", 0.2042, 0.4541, 0.1936], ["H", "2i", 0.1906, 0.7549, 0.4263], ["H", "2i", 0.2539, 0.5834, 0.5076], ["H", "2i", 0.1987, 0.2373, 0.901], ["H", "2i", 0.2861, 0.7651, 0.9783], ["H", "2i", 0.3081, 0.5236, 0.6917], ["H", "2i", 0.3498, 0.744, 0.5146], ["H", "2i", 0.354, 0.2568, 0.537], ["H", "2i", 0.3965, 0.8264, 0.0645], ["H", "2i", 0.4178, 0.593, 0.7745], ["H", "2i", 0.4807, 0.6247, 0.0417], ["H", "2i", 0.4814, 0.4046, 0.3417], ["S", "2i", 0.0476, 0.2034, 0.132], ["S", "2i", 0.0654, 0.8581, 0.2172], ["S", "2i", 0.0768, 0.8759, 0.6551], ["S", "2i", 0.3578, 0.0876, 0.387], ["S", "2i", 0.4925, 0.1341, 0.1723], ["S", "2i", 0.5047, 0.7963, 0.2616]], "relaxed_in": "r²SCAN+rVV10", "starting_structure": "a measured one from the Crystallography Open Database"}, "values": {"refractive_index_at_long_wavelengths": 2.25, "electronic_permittivity": 5.08, "refractive_index_at_589_nm": 3.29, "refractive_index_at_589_nm_by_polarisation": {"at 43° from c": 3.54, "at 8° from a": 2.37, "at 39° from b": 3.94}, "birefringence_at_long_wavelengths": 0.189, "birefringence_at_589_nm": 1.573, "abbe_number": null, "onset_of_direct_absorption_at_1_per_μm_eV": 1.75, "onset_above_band_gap_eV": 0.04, "onset_of_direct_absorption_at_10_per_μm_eV": 2.02, "direct_absorption_at_589_nm_per_μm": 32, "efficiency_of_an_ideal_solar_cell_0.5_μm_thick_by_direct_absorption_percent": 27.4}, "ground_state": {"method": "r²SCAN+rVV10", "program": "dft", "energy_above_hull_meV_per_atom": 113, "magnetic_order": "none"}, "notes_on_the_results": {"notes": ["Every transition is moved up by 0.49 eV, which makes the least direct gap 1.71 eV, as in HSE06. That is also its band gap.", "The transition across r²SCAN+rVV10's least direct gap, at Γ, is forbidden or nearly so: its Kane energy 2|p|²/m is under 0.01 eV. The first transition at that point whose mean Kane energy is 1 eV or more lies 0.42 eV higher.", "Some polarisation reaches 1 per μm at 1.72 eV, and at 1.80 eV all of them do, a spread of 0.09 eV. The first polarisation lies at 49° from c and the last at 28° from b, 68° apart.", "Up to 9 eV, the mean ε₂, smoothed by 0.1 eV, has 6 peaks, of which the lowest in energy and the most prominent are 9.6 at 2.2 eV, 4.1 at 4.5 eV, 6.7 at 5.7 eV and 3.7 at 6.6 eV.", "Light of 589 nm lies above the direct gap, so the index there is the real part of a complex one, which we haven't tested and which can change fast with the wavelength. The mean index doesn't rise from 656 nm to 486, where it is 2.95 and 1.38, so it has no Abbe number.", "The mean indices, the absorption, its onsets and the efficiency are from n and k averaged over the three principal polarisations, whose permittivities are the eigenvalues of the complex tensor. The electronic permittivity is the mean of those eigenvalues in the static limit, and so needn't be the mean index squared. At 589 nm the three polarisations have indices of 2.36, 3.62 and 3.90, and coefficients 4πk/λ of 0.82, 63 and 32 per μm. The principal polarisations aren't all linear here, so their indices differ from those of linear ones, which give the birefringence. The onsets that are given for single polarisations are for linear ones, which needn't be these. Where the polarisations differ much, a real film or powder can be far from their mean, depending on its grains' size and orientation.", "Sunlight (AM1.5G) offers 22.3 mA/cm² above the band gap of 1.71 eV, of which a film 500 nm thick on a mirror, with no reflection at its front, absorbs 21.2. With only the radiative loss of a perfect absorber with that gap, a film's efficiency would be 27.4%.", "At photon energies where a polarisation has a negative ε₁ and an ε₂ under 0.05, it reflects light and hardly absorbs it, so its k counts as zero in the absorption, the onsets and the efficiency.", "The remaining notes are on the crystal's structure and ground state.", "In our tests on crystals of molecules, so narrow a gap in r²SCAN+rVV10 was typically 25 to 40% narrower than HSE06's."]}, "run_times": {"this_property": ["HSE06 single point with band energies (74 atoms, 12 k-points, bands at 7 k-points): 55 s on 32 vCPUs (Intel Xeon).", "r²SCAN+rVV10 single point with independent-particle optics (74 atoms, 24 k-points, 12-point k-mesh for the optics, 319 bands, k·p interpolation between the k-points): 86 s on 16 vCPUs (Intel Xeon).", "r²SCAN+rVV10 single point with independent-particle optics (74 atoms, 24 k-points, 1 k-point for the optics, 100 empty bands): 1.7 min on 16 vCPUs (Intel Xeon).", "Together these used 79 vCPU-minutes."]}}